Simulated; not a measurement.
{"formula": "Ta4Ir5Sb5", "space_group": "I-4", "property": "Seebeck coefficient against doping and temperature", "of": {"carriers": "holes"}, "method": {"name": "Boltzmann equation at a constant relaxation time, on HSE06's bands with spin–orbit coupling, as our own script fitted them to its levels and r²SCAN's", "program": "The DFT code and BoltzTraP2 26.3.1", "known_error": "In our only tests with gaps over 1 eV in r²SCAN, on three oxides and TiCoSb, whose gaps reach 2.2 eV, it fell short of all 14 measured coefficients, typically by a third."}, "notes": ["BoltzTraP2 interpolated the bands from 294 k-points that symmetry leaves distinct, and misses further points near the edges by about 1 meV.", "In an intermetallic compound of a transition metal, HSE06 can make the gap far too wide.", "Each mass is that of one parabolic band with as many holes and the same conductivity or Seebeck coefficient.", "The values without an axis are for grains of all orientations side by side.", "While one sign of carrier conducts, the coefficient depends on how the relaxation time changes with energy, and not on its length. The second set of values has scattering in proportion to the density of states, which in doped crystals missed measurements by more, nearly always falling short, and sometimes had the wrong sign.", "The highest power factor is sought among the dopings of 10¹⁷ to 10²¹ per cm³ that give the coefficient the carriers' own sign, and leave the Fermi level within 0.5 eV of the gap.", "Doping only moves the Fermi level in the static crystal's bands, which is crude at 10²¹ per cm³. Phonon drag and polarons are left out, and whether the crystal can be so doped or so heated isn't calculated."], "caution": "Some of these results are doubtful; see the notes after them.", "structure": {"cell": {"a": 9.732, "c": 6.221}, "sites": [["Ta", "8g", 0.0974, 0.1983, 0.2538], ["Ir", "2a", 0, 0, 0], ["Ir", "8g", 0.1089, 0.715, 0.4758], ["Sb", "2c", 0, 0.5, 0.25], ["Sb", "8g", 0.089, 0.2185, 0.7572]], "relaxed_in": "r²SCAN", "starting_structure": "a calculated one from the Open Quantum Materials Database"}, "values": {"net_doping_per_cm3": [1e+18, 1e+19, 1e+20, 1e+21], "seebeck_coefficient_microvolt_per_K": {"300 K": [613, 415, 222, 58], "600 K": [693, 495, 298, 118], "900 K": [741, 544, 347, 159]}, "seebeck_coefficient_with_scattering_by_density_of_states_microvolt_per_K": {"300 K": [558, 360, 172, 26], "600 K": [642, 444, 248, 68], "900 K": [686, 493, 295, 107]}, "seebeck_coefficient_by_axis_microvolt_per_K": {"a": {"300 K": [607, 409, 215, 43], "600 K": [681, 482, 286, 104], "900 K": [728, 532, 334, 147]}, "c": {"300 K": [620, 422, 229, 72], "600 K": [705, 507, 310, 129], "900 K": [752, 555, 358, 169]}}, "conductivity_over_relaxation_time_1e18_per_ohm_m_s": {"300 K": [0.028, 0.28, 2.7, 19], "600 K": [0.02, 0.2, 2.0, 15], "900 K": [0.015, 0.15, 1.5, 13]}, "conductivity_over_relaxation_time_by_axis_1e18_per_ohm_m_s": {"a": {"300 K": [0.022, 0.22, 2.1, 13], "600 K": [0.015, 0.15, 1.5, 10], "900 K": [0.011, 0.11, 1.0, 8.3]}, "c": {"300 K": [0.039, 0.39, 3.8, 30], "600 K": [0.031, 0.31, 3.0, 25], "900 K": [0.025, 0.25, 2.4, 21]}}, "undoped_seebeck_coefficient_microvolt_per_K": {"900 K": -310}, "undoped_seebeck_coefficient_with_scattering_by_density_of_states_microvolt_per_K": {"900 K": -673}, "undoped_seebeck_coefficient_by_axis_microvolt_per_K": {"a": {"900 K": -326}, "c": {"900 K": -296}}, "undoped_conductivity_over_relaxation_time_1e18_per_ohm_m_s": {"900 K": 0.00097}, "undoped_conductivity_over_relaxation_time_by_axis_1e18_per_ohm_m_s": {"a": {"900 K": 0.00069}, "c": {"900 K": 0.0015}}, "undoped_carriers_of_each_sign_per_cm3": {"900 K": 2.1e+16}, "fermi_level_below_the_valence_band_top_eV": {"300 K": [-0.12, -0.06, 0.0, 0.11], "600 K": [-0.31, -0.19, -0.06, 0.09], "900 K": [-0.51, -0.34, -0.15, 0.05]}, "conductivity_mass_in_electron_masses": {"300 K": [1.0, 1.0, 1.1, 1.5], "600 K": [1.4, 1.4, 1.4, 1.8], "900 K": [1.8, 1.8, 1.9, 2.2]}, "seebeck_mass_in_electron_masses": {"300 K": [2.5, 2.5, 2.5, 2.0], "600 K": [2.3, 2.3, 2.3, 2.2], "900 K": [2.3, 2.3, 2.3, 2.2]}, "highest_power_factor_over_relaxation_time_1e10_W_per_m_K2_s": {"300 K": 14, "600 K": 25, "900 K": 33}, "doping_at_that_power_factor_per_cm3": {"300 K": 2e+20, "600 K": 4e+20, "900 K": 8e+20}, "seebeck_coefficient_at_that_power_factor_microvolt_per_K": {"300 K": 167, "600 K": 176, "900 K": 180}, "gap_of_these_bands_eV": 1.53}, "ground_state": {"method": "r²SCAN", "program": "dft", "energy_above_hull_meV_per_atom": 0, "magnetic_order": "none"}, "notes_on_the_results": {"notes": ["The bands are r²SCAN's, corrected by a fit to HSE06's own levels at 36 k-points. Near the edges the fit misses a point that is left out of it by about 4 meV, on average.", "The bands have a gap of 1.53 eV, against a gap of 1.11 eV in r²SCAN with spin–orbit coupling.", "Within 0.3 eV of their top, the valence bands have maxima at the zone-boundary point k = (0.5, 0, 0.5) (4 valleys), at the zone-boundary point k = (0.5, 0, 0.5) (4 valleys, 0.19 eV lower) and at Γ (one valley, in one spin–orbit branch, 0.25 eV lower). Here k is in the reciprocal axes of the conventional cell. Valleys with a barrier of under 15 meV between them count as one. Where the coupling parts the spins, a valley that is named for a point may lie beside it.", "The undoped values hang on the gap, and the coefficient above all on the assumption that electrons and holes have the same relaxation time. At 900 K they hold only for a perfect crystal, since a real one's defects can outnumber so few carriers. At 900 K the coefficient can be tens of μV/K off, since the sums count no state over 18 kT from the Fermi level. At 300 and 600 K the gap is too wide for the sums to give them.", "The remaining notes are on the crystal's structure and ground state.", "Without spin–orbit coupling, a narrow gap in r²SCAN of a compound of Sb, Te, Hg or Tl can be too wide as well as too narrow."]}, "run_times": {"this_property": ["r²SCAN+SOC single point with band energies, 8 runs (14 atoms, 32 k-points): from 10 s (bands at 6 k-points) to 44 s (bands at 63 k-points) on 16 vCPUs (AMD EPYC), summing to 4.0 min.", "Gaussian-process model of a hybrid's correction to the bands, 3 runs: 3 s each on 4 vCPUs (Intel Xeon), summing to 9 s.", "HSE06+SOC single point with band energies, 5 runs (14 atoms, 3×3×3 k-mesh, bands at 6 k-points, light settings): 84 s to 4.7 min each on 32 vCPUs, summing to 16 min.", "BoltzTraP2, band interpolation and Boltzmann transport (14 atoms, 28 bands, 294 irreducible k-points): 7 s on 4 vCPUs (Intel Xeon).", "BoltzTraP2, band interpolation and search for valleys (14 atoms, 28 bands, 294 irreducible k-points): 3 s on 4 vCPUs (Intel Xeon).", "Together these used 9.4 vCPU-hours."]}}